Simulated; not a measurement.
{"formula": "Ba2InNbO6", "space_group": "Fm-3m", "property": "core-level binding energy in X-ray photoemission", "of": {"line": "Nb 3d5/2"}, "method": {"name": "HSE06 without the valence electrons' spin–orbit coupling, with a core electron taken out of one atom in a supercell of 40 atoms, and the valence electrons relaxed (ΔSCF)", "program": "dft", "known_error": "In our tests without moments, this calculation in HSE06 put 15 measured lines of elements past Ti too low by 0.4 to 2.8 eV, so only differences between one element's crystals should be set against measurements."}, "notes": ["The hole leaves the supercell charged. The DFT code adds 0.54 eV for its periodic images, with the electrons' permittivity of 4.5 that it gives in r²SCAN.", "Counted from the valence band's top, an energy tells as much of that top as of the atom's charge, and a spectrum that is counted from the Fermi level would lie higher.", "The energies are the calculation's own, with no measured line to set their scale. In the supercell, the DFT code's search for a lower state of the electrons was off. Satellites, vibrations and surfaces are left out.", "The remaining notes are on the crystal's structure and ground state.", "In a wide-gap oxide of Ti, V, Nb, Ta, Mo or W, the gap in r²SCAN is typically 0 to 15% below the measured edge of absorption, by our tests."], "values": {"binding_energy_from_the_valence_band_top_eV": 202.98, "counted_from": "the valence band's top"}, "structure": {"cell": {"a": 8.307}, "sites": [["Ba", "8c", 0.25, 0.25, 0.25], ["In", "4a", 0, 0, 0], ["Nb", "4b", 0.5, 0.5, 0.5], ["O", "24e", 0.2603, 0, 0]], "relaxed_in": "r²SCAN", "starting_structure": "a calculated one from the Materials Project"}, "ground_state": {"method": "r²SCAN", "program": "dft", "energy_above_hull_meV_per_atom": 0, "magnetic_order": "none"}, "notes_on_the_results": {"notes": ["The same calculation in plain r²SCAN gives 204.75 eV. Part of that difference is the core's own, and alike in all of the element's crystals."]}, "run_times": {"this_property": ["HSE06 single point (10 atoms, 32 k-points): 6 s on 16 vCPUs (AMD EPYC).", "r²SCAN DFPT permittivity and Born charges with their ground state (10 atoms, 4×4×4 k-mesh, 4×4×4 k-mesh for the density and further k-points of its own for the field's response): 6 s on 4 vCPUs (AMD EPYC).", "pydefect, image-charge correction: 2 s on 4 vCPUs (Intel Xeon).", "HSE06 ΔSCF core-level binding energy from a ground state and a spin-polarised core-hole run (40 atoms, 2×2×2 k-mesh): 2.6 min on 16 vCPUs (AMD EPYC).", "r²SCAN single point (10 atoms, 32 k-points): 3 s on 4 vCPUs (AMD EPYC).", "r²SCAN ΔSCF core-level binding energy from a ground state and a spin-polarised core-hole run (40 atoms, 2×2×2 k-mesh): 13 s on 16 vCPUs (AMD EPYC).", "Together these used 47 vCPU-minutes."]}}